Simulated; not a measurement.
{"material": "Ni(111) on ZrO₂(100) (polar orthorhombic hafnia structure)", "family": "metal films on oxides and halides", "design": {"metal": "Ni(111)", "substrate": "o-ZrO2(100)"}, "interface": "Ni(111) on ZrO₂(100) (polar orthorhombic hafnia structure)", "metal_structure": "fcc", "model": "A clean film on a clean face, at 0 K. It is strained to a common cell with at least six of its atoms to a layer, and never to a smaller one or a multiple of that, even where the two lattices match, so it usually meets the face at many different sites. The work of adhesion is the work to part them, or twice the metal's surface energy if that is less. The contact angle follows from it by the Young–Dupré equation.", "method": "r²SCAN+rVV10 with PAW at 450 eV, in the DFT code. The learned potential PET-MAD searched for the face's reconstruction and the film's placing, and DFT relaxed the lowest that it found, with the ceramic's lower half held and the film's outer layers rigid. There is no dipole correction. Each material's crystal and surface energy, and an insulator's band edges, were calculated once beforehand, and aren't among this design's timed runs.", "check_against_measurements": {"summary": "The work of adhesion was compared with published wetting, mostly read at second hand (Harding 1970, Ogino 1973, Li 1992, Gladkikh 2015, and others). Nearly all is of liquid drops, whose works were divided by 0.78, the median ratio of the liquids' measured tensions to the calculated surface energies. On 46 pairs, changes were 0.73 J/m² off, against 0.84 for predicting none, but changes of substrate alone were no better than predicting none, and Fe, Co and Ni on silica came out about 1 J/m² too low. So the least change is supported only for a change of metal. A single contact angle, fitted to all pairs, does better, at 0.60. Pairs that reacted in the laboratory were left out, though some are allowed here, such as Ti on MgO. The angle was not scored, and the height and the barrier are unchecked. Three pairs that were found later, on Y₂O₃ and BaTiO₃, were missed by 0.4 to 0.6 J/m², and leave those figures nearly as they are. Only 16 of the listed crystals were compared, so the rest are unchecked, as are films of Sb, Bi and compounds.", "properties": {"work of adhesion": {"bar": "missed, with an error in a change of 0.73 J/m² where at most 0.45 was allowed, and 73% of signs right where 80% were needed", "least_change_taken_as_resolved": "0.8 J/m²"}}, "failed": {"a work of adhesion's change between two substrates": "an error in a change of 0.68 J/m², against a bar of 0.45 and 0.60 for predicting no change"}}, "warnings": ["The pair was screened for reactions by a potential with no spin, which can miss this metal's."], "work_of_adhesion_J_per_m2": 1.47, "work_to_part_J_per_m2": 1.47, "work_to_part_before_sides_relax_J_per_m2": 1.9, "work_to_part_by_PET_MAD_J_per_m2": 1.23, "contact_angle_degrees": 114, "metal_surface_energy_J_per_m2": 2.47, "ceramic_surface_energy_mean_of_both_faces_J_per_m2": 1.82, "first_layer_above_highest_ceramic_atom_angstrom": 1.57, "first_layer_to_nearest_ceramic_atom": {"Ni–O": {"least_angstrom": 1.93, "mean_angstrom": 2.26}, "Ni–Zr": {"least_angstrom": 2.66, "mean_angstrom": 2.98}}, "in_the_top_angstrom_of_a_cell_of_the_bare_face": "2 O and 1 Zr", "area_angstrom2": 77.2, "film_principal_strains": [0.014, -0.0245], "angle_as_laid_between_film_shortest_in_plane_bond_and_face_shortest_repeat_degrees": 15.9, "k_mesh": [4, 3, 1], "electron_barrier_with_HSE06_edges_eV": 1.56, "ceramic_HSE06_gap_on_its_mesh_eV": 5.52, "barrier_range_over_the_middle_atoms_eV": 0.26, "barrier_definition": "The bulk's HSE06 conduction edge, lined up on the electrostatic potential at the slab's middle atoms, less the slab's r²SCAN+rVV10 Fermi level. The range is the span of those atoms' line-ups. That span is between single sites of a thin, relaxed slab, and isn't the mean's error. In 173 test designs the innermost atoms alone moved the mean by at most about 0.25 eV.", "bulk_HSE06_and_r2SCAN_edges_seconds_on_16_CPUs": 137, "crystals": ["ZrO₂ is indexed in Pca21, with a = 5.271 Å, b = 5.061 Å, c = 5.084 Å, as DFT relaxed it. It started from the Materials Project's entry mp-556605, which PET-MAD relaxed first."], "structure_relaxed_by_PET_MAD": {"cell_angstrom": [[5.061, 5.084, 0.0], [-10.123, 5.084, 0.0], [0.0, 0.0, 28.609]], "elements": ["O", "O", "O", "O", "O", "O", "Zr", "Zr", "Zr", "Zr", "Zr", "Zr", "O", "O", "O", "O", "O", "O", "O", "O", "O", "O", "O", "O", "Zr", "Zr", "Zr", "Zr", "Zr", "Zr", "O", "O", "O", "O", "O", "O", "O", "O", "O", "O", "O", "O", "Zr", "Zr", "Zr", "Zr", "Zr", "Zr", "O", "O", "O", "O", "O", "O", "O", "O", "O", "O", "O", "O", "Zr", "Zr", "Zr", "Zr", "Zr", "Zr", "O", "O", "O", "O", "O", "O", "Ni", "Ni", "Ni", "Ni", "Ni", "Ni", "Ni", "Ni", "Ni", "Ni", "Ni", "Ni", "Ni", "Ni", "Ni", "Ni", "Ni", "Ni", "Ni", "Ni", "Ni", "Ni", "Ni", "Ni", "Ni", "Ni", "Ni", "Ni", "Ni", "Ni", "Ni", "Ni", "Ni", "Ni", "Ni", "Ni", "Ni", "Ni", "Ni", "Ni", "Ni", "Ni", "Ni", "Ni", "Ni", "Ni", "Ni", "Ni", "Ni", "Ni", "Ni", "Ni", "Ni", "Ni", "Ni", "Ni", "Ni", "Ni", "Ni", "Ni"], "positions_angstrom": [[0.03, 6.371, 5.5], [-5.031, 6.371, 5.5], [0.03, 1.287, 5.5], [-7.622, 4.002, 5.714], [2.5, 4.002, 5.714], [-2.561, 4.002, 5.714], [-3.847, 7.648, 6.45], [1.214, 2.564, 6.45], [-3.847, 2.564, 6.45], [-6.284, 5.182, 6.616], [3.838, 5.182, 6.616], [-1.223, 5.182, 6.616], [-2.308, 6.746, 7.29], [-7.37, 6.746, 7.29], [-2.308, 1.661, 7.29], [-4.948, 8.94, 7.591], [0.113, 3.856, 7.591], [-4.948, 3.856, 7.591], [-4.946, 6.406, 8.09], [0.116, 1.322, 8.09], [0.116, 6.406, 8.09], [-7.329, 4.3, 8.458], [2.794, 4.3, 8.458], [-2.267, 4.3, 8.458], [-1.218, 7.666, 9.055], [-6.279, 7.666, 9.055], [-1.218, 2.582, 9.055], [-8.959, 5.119, 9.337], [1.164, 5.119, 9.337], [-3.898, 5.119, 9.337], [-2.884, 6.916, 9.902], [-7.946, 6.916, 9.902], [-2.884, 1.831, 9.902], [-5.254, 3.814, 10.425], [-5.254, 8.898, 10.425], [-0.193, 3.814, 10.425], [-0.193, 6.356, 10.615], [-5.254, 6.356, 10.615], [-0.193, 1.271, 10.615], [-7.934, 4.346, 11.152], [2.197, 4.336, 11.128], [-2.88, 4.353, 11.151], [-3.883, 7.633, 11.668], [1.173, 2.554, 11.671], [-3.908, 2.552, 11.662], [-6.251, 5.096, 11.973], [3.871, 5.09, 11.968], [-1.206, 5.111, 11.964], [-2.231, 6.872, 12.584], [-7.342, 6.811, 12.63], [-2.256, 1.761, 12.555], [-4.903, 8.914, 13.011], [0.093, 3.805, 12.972], [-4.916, 3.832, 12.989], [-4.936, 6.374, 13.363], [0.123, 1.278, 13.417], [0.135, 6.339, 13.385], [-7.238, 4.316, 13.824], [2.753, 4.196, 13.712], [-2.222, 4.323, 13.827], [-1.173, 7.695, 14.363], [-6.255, 7.694, 14.339], [-1.305, 2.555, 14.32], [-8.872, 5.126, 14.616], [1.129, 4.974, 14.572], [-3.842, 5.149, 14.625], [-2.817, 6.865, 15.181], [-7.736, 6.724, 15.392], [-2.668, 1.372, 15.205], [-4.717, 3.508, 15.526], [-5.26, 9.087, 15.561], [0.05, 3.488, 15.556], [-0.116, 6.623, 17.133], [1.576, 8.37, 17.075], [-0.767, 8.991, 17.054], [-3.092, 9.662, 17.23], [-5.457, 10.364, 17.055], [2.307, 6.038, 17.022], [3.263, 10.04, 17.19], [0.886, 10.727, 17.202], [-1.442, 11.36, 16.906], [-3.734, 12.034, 17.08], [4.0, 7.72, 17.101], [-2.475, 7.267, 16.98], [-4.815, 7.995, 17.091], [-2.136, 13.803, 17.229], [5.661, 9.414, 17.162], [0.917, 5.658, 19.095], [2.589, 7.38, 19.064], [0.219, 8.026, 19.132], [-2.125, 8.664, 19.107], [-4.52, 9.383, 19.144], [-6.878, 10.096, 19.115], [4.267, 9.058, 19.159], [1.889, 9.724, 19.142], [-0.509, 10.409, 19.084], [-2.819, 11.08, 19.128], [-5.165, 11.74, 19.052], [-1.48, 6.344, 19.117], [1.213, 12.12, 19.108], [-1.133, 12.753, 19.114], [-3.497, 13.446, 19.144], [1.87, 4.663, 21.108], [3.557, 6.358, 21.108], [1.195, 7.036, 21.108], [-1.167, 7.714, 21.108], [-3.529, 8.392, 21.108], [-5.891, 9.069, 21.108], [5.244, 8.052, 21.108], [2.882, 8.73, 21.108], [0.52, 9.408, 21.108], [-1.842, 10.086, 21.108], [-4.204, 10.764, 21.108], [4.57, 10.425, 21.108], [2.208, 11.103, 21.108], [-0.154, 11.781, 21.108], [-2.516, 12.459, 21.108], [-0.154, 6.697, 23.109], [1.533, 8.392, 23.109], [-0.829, 9.069, 23.109], [-3.191, 9.747, 23.109], [-5.553, 10.425, 23.109], [2.208, 6.019, 23.109], [3.22, 10.086, 23.109], [0.858, 10.764, 23.109], [-1.504, 11.442, 23.109], [-3.866, 12.12, 23.109], [3.895, 7.714, 23.109], [-2.516, 7.375, 23.109], [-4.878, 8.052, 23.109], [-2.179, 13.815, 23.109], [5.582, 9.408, 23.109]]}, "structure_relaxed_by_DFT": {"cell_angstrom": [[5.061, 5.084, 0.0], [-10.123, 5.084, 0.0], [0.0, 0.0, 28.609]], "elements": ["O", "O", "O", "O", "O", "O", "Zr", "Zr", "Zr", "Zr", "Zr", "Zr", "O", "O", "O", "O", "O", "O", "O", "O", "O", "O", "O", "O", "Zr", "Zr", "Zr", "Zr", "Zr", "Zr", "O", "O", "O", "O", "O", "O", "O", "O", "O", "O", "O", "O", "Zr", "Zr", "Zr", "Zr", "Zr", "Zr", "O", "O", "O", "O", "O", "O", "O", "O", "O", "O", "O", "O", "Zr", "Zr", "Zr", "Zr", "Zr", "Zr", "O", "O", "O", "O", "O", "O", "Ni", "Ni", "Ni", "Ni", "Ni", "Ni", "Ni", "Ni", "Ni", "Ni", "Ni", "Ni", "Ni", "Ni", "Ni", "Ni", "Ni", "Ni", "Ni", "Ni", "Ni", "Ni", "Ni", "Ni", "Ni", "Ni", "Ni", "Ni", "Ni", "Ni", "Ni", "Ni", "Ni", "Ni", "Ni", "Ni", "Ni", "Ni", "Ni", "Ni", "Ni", "Ni", "Ni", "Ni", "Ni", "Ni", "Ni", "Ni", "Ni", "Ni", "Ni", "Ni", "Ni", "Ni", "Ni", "Ni", "Ni", "Ni", "Ni", "Ni"], "positions_angstrom": [[0.03, 6.371, 5.5], [-5.031, 6.371, 5.5], [0.03, 1.287, 5.5], [-7.622, 4.002, 5.714], [2.5, 4.002, 5.714], [-2.561, 4.002, 5.714], [-3.847, 7.648, 6.45], [1.214, 2.564, 6.45], [-3.847, 2.564, 6.45], [-6.284, 5.182, 6.616], [3.838, 5.182, 6.616], [-1.223, 5.182, 6.616], [-2.308, 6.746, 7.29], [-7.37, 6.746, 7.29], [-2.308, 1.661, 7.29], [-4.948, 8.94, 7.591], [0.113, 3.856, 7.591], [-4.948, 3.856, 7.591], [-4.946, 6.406, 8.09], [0.116, 1.322, 8.09], [0.116, 6.406, 8.09], [-7.329, 4.3, 8.458], [2.794, 4.3, 8.458], [-2.267, 4.3, 8.458], [-1.218, 7.666, 9.055], [-6.279, 7.666, 9.055], [-1.218, 2.582, 9.055], [-8.959, 5.119, 9.337], [1.164, 5.119, 9.337], [-3.898, 5.119, 9.337], [-2.884, 6.916, 9.902], [-7.946, 6.916, 9.902], [-2.884, 1.831, 9.902], [-5.254, 3.814, 10.425], [-5.254, 8.898, 10.425], [-0.193, 3.814, 10.425], [-0.193, 6.356, 10.615], [-5.254, 6.356, 10.615], [-0.193, 1.271, 10.615], [-7.937, 4.352, 11.131], [2.193, 4.349, 11.106], [-2.885, 4.361, 11.133], [-3.889, 7.635, 11.687], [1.168, 2.56, 11.695], [-3.916, 2.551, 11.684], [-6.257, 5.095, 11.992], [3.863, 5.098, 11.992], [-1.216, 5.113, 11.978], [-2.221, 6.887, 12.55], [-7.334, 6.824, 12.596], [-2.243, 1.787, 12.53], [-4.895, 8.918, 12.999], [0.088, 3.807, 12.961], [-4.902, 3.835, 12.977], [-4.941, 6.374, 13.356], [0.116, 1.269, 13.426], [0.134, 6.337, 13.377], [-7.21, 4.342, 13.823], [2.742, 4.198, 13.686], [-2.204, 4.344, 13.835], [-1.162, 7.698, 14.373], [-6.253, 7.705, 14.332], [-1.309, 2.554, 14.335], [-8.861, 5.11, 14.637], [1.117, 4.962, 14.578], [-3.823, 5.178, 14.635], [-2.875, 6.959, 15.115], [-7.745, 6.748, 15.341], [-2.695, 1.367, 15.154], [-4.735, 3.543, 15.509], [-5.32, 9.118, 15.534], [0.077, 3.435, 15.545], [-0.133, 6.639, 17.139], [1.565, 8.396, 17.082], [-0.788, 9.031, 17.08], [-3.106, 9.691, 17.237], [-5.475, 10.398, 17.092], [2.288, 6.062, 17.038], [3.244, 10.08, 17.193], [0.877, 10.762, 17.228], [-1.458, 11.398, 16.965], [-3.763, 12.062, 17.074], [3.975, 7.742, 17.155], [-2.492, 7.324, 16.977], [-4.831, 8.022, 17.105], [-2.15, 13.834, 17.236], [5.65, 9.446, 17.18], [0.907, 5.694, 19.113], [2.593, 7.405, 19.087], [0.215, 8.051, 19.139], [-2.123, 8.702, 19.116], [-4.51, 9.406, 19.158], [-6.875, 10.109, 19.135], [4.265, 9.088, 19.181], [1.897, 9.754, 19.152], [-0.499, 10.442, 19.115], [-2.823, 11.109, 19.143], [-5.162, 11.769, 19.084], [-1.478, 6.371, 19.13], [1.216, 12.144, 19.131], [-1.138, 12.791, 19.134], [-3.491, 13.478, 19.155], [1.88, 4.686, 21.139], [3.567, 6.38, 21.139], [1.205, 7.058, 21.139], [-1.157, 7.736, 21.139], [-3.519, 8.414, 21.139], [-5.881, 9.092, 21.139], [5.254, 8.075, 21.139], [2.892, 8.753, 21.139], [0.53, 9.431, 21.139], [-1.832, 10.109, 21.139], [-4.194, 10.787, 21.139], [4.579, 10.448, 21.139], [2.217, 11.126, 21.139], [-0.145, 11.804, 21.139], [-2.507, 12.482, 21.139], [-0.145, 6.719, 23.14], [1.542, 8.414, 23.14], [-0.82, 9.092, 23.14], [-3.182, 9.77, 23.14], [-5.544, 10.448, 23.14], [2.217, 6.042, 23.14], [3.23, 10.109, 23.14], [0.868, 10.787, 23.14], [-1.494, 11.465, 23.14], [-3.856, 12.143, 23.14], [3.904, 7.736, 23.14], [-2.507, 7.397, 23.14], [-4.869, 8.075, 23.14], [-2.169, 13.837, 23.14], [5.592, 9.431, 23.14]]}, "run_times": ["search of a film's placings with PET-MAD (132 atoms): 143 s on 16 vCPUs (AMD EPYC).", "r²SCAN+rVV10 relaxation of a slab (132 atoms): 679 s on 60 vCPUs (AMD EPYC).", "r²SCAN+rVV10 relaxation of a slab, 4 runs (60 to 72 atoms): 65 to 468 s each on 16 vCPUs (AMD EPYC).", "r²SCAN+rVV10 levels of a slab (132 atoms): 159 s on 60 vCPUs (AMD EPYC)."]}